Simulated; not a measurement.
{"formula": "C12H8Br2N2O2", "space_group": "P2_1/c", "property": "electric field gradients and quadrupole couplings", "method": {"name": "r²SCAN+rVV10", "program": "dft", "known_error": "In our tests on 74 crystals, 83 quadrupole couplings of various elements lay typically 10% from the measured ones, and within 25% four times in five, though small ones can be far off."}, "notes": ["The gradients are for atoms at rest. Vzz is the tensor's principal value of largest size. A coupling is the size of eQVzz/h, for the isotope's tabulated quadrupole moment Q (Stone, IAEA, INDC(NDS)-0833, 2021). A site's number counts its element's sites in the structure's order.", "Our tests had no ²H, and no ¹⁴N in a molecule. Where water or a CH₃, NH₃ or NH₄ group turns, a measured coupling is an average, and can be far smaller.", "The remaining notes are on the crystal's structure and ground state.", "In a crystal of molecules, the gap in r²SCAN+rVV10 was typically 35 to 45% narrower than by G₀W₀ in our tests."], "caution": "Some of these results are doubtful; see the notes after them.", "structure": {"cell": {"a": 12.947, "b": 3.746, "c": 12.484, "beta": 103.96}, "sites": [["C", "4e", 0.1298, 0.1037, 0.3668], ["C", "4e", 0.1348, 0.0099, 0.4753], ["C", "4e", 0.2192, 0.0515, 0.3259], ["C", "4e", 0.2264, 0.6278, 0.0445], ["C", "4e", 0.3094, 0.6008, 0.8937], ["C", "4e", 0.315, 0.6891, 1.0029], ["H", "4e", 0.0585, 0.2194, 0.315], ["H", "4e", 0.2168, 0.1288, 0.2419], ["H", "4e", 0.2274, 0.6913, 0.1293], ["H", "4e", 0.3864, 0.6945, 0.5544], ["O", "4e", 0.0583, 0.2351, 0.1093], ["N", "4e", 0.0459, 0.075, 0.5233], ["Br", "4e", 0.4274, 0.7026, 0.8332]], "relaxed_in": "r²SCAN+rVV10", "starting_structure": "a measured one from the Crystallography Open Database"}, "values": {"sites": {"C1": {"Vzz_1e21_V_per_m2": 3.1, "asymmetry": 0.22}, "C2": {"Vzz_1e21_V_per_m2": -2.93, "asymmetry": 0.84}, "C3": {"Vzz_1e21_V_per_m2": 2.64, "asymmetry": 0.25}, "C4": {"Vzz_1e21_V_per_m2": 2.88, "asymmetry": 0.16}, "C5": {"Vzz_1e21_V_per_m2": -3.55, "asymmetry": 0.55}, "C6": {"Vzz_1e21_V_per_m2": 2.57, "asymmetry": 0.23}, "H1": {"Vzz_1e21_V_per_m2": 2.85, "asymmetry": 0.05, "isotope": "2H", "quadrupole_coupling_size_MHz": 0.197, "highest_NQR_line_MHz": 0.15}, "H2": {"Vzz_1e21_V_per_m2": 2.86, "asymmetry": 0.05, "isotope": "2H", "quadrupole_coupling_size_MHz": 0.197, "highest_NQR_line_MHz": 0.15}, "H3": {"Vzz_1e21_V_per_m2": 2.89, "asymmetry": 0.06, "isotope": "2H", "quadrupole_coupling_size_MHz": 0.2, "highest_NQR_line_MHz": 0.153}, "H4": {"Vzz_1e21_V_per_m2": 2.86, "asymmetry": 0.07, "isotope": "2H", "quadrupole_coupling_size_MHz": 0.198, "highest_NQR_line_MHz": 0.152}, "O": {"Vzz_1e21_V_per_m2": 24.1, "asymmetry": 0.55, "isotope": "17O", "quadrupole_coupling_size_MHz": 14.9, "highest_NQR_line_MHz": 4.25}, "N": {"Vzz_1e21_V_per_m2": -6.13, "asymmetry": 0.71, "isotope": "14N", "quadrupole_coupling_size_MHz": 3.03, "highest_NQR_line_MHz": 2.81}, "Br": {"Vzz_1e21_V_per_m2": 73.6, "asymmetry": 0.06, "Vzz_axis": "towards a neighbouring C", "isotope": "79Br", "quadrupole_coupling_size_MHz": 549, "highest_NQR_line_MHz": 275}}}, "ground_state": {"method": "r²SCAN+rVV10", "program": "dft", "energy_above_hull_meV_per_atom": 491, "magnetic_order": "none"}, "notes_on_the_results": {"notes": ["Among the atoms of Br, Vzz lies along 2 different directions.", "By Löwdin's projections, Br's p orbital along the axis of Vzz holds 1.20 electrons, and the two across it 1.94 each on average. These counts move charge from anions to cations, so they compare only between sites with like neighbours, and to about 0.03 electron. In our tests such counts followed large changes of a gradient, but not always those of about 10%.", "Where the asymmetry is near 1, Vzz's sign and axis say little.", "The remaining notes are on the crystal's structure and ground state.", "Another structure of this formula, a measured one (COD 2208827) in space group P2_1/c too, made of separate C₆H₄ONBr molecules, lies 124 meV per atom below the crystal."]}, "run_times": {"this_property": ["r²SCAN+rVV10 single point with electric field gradients (52 atoms, 60 k-points): 14 s on 16 vCPUs (Intel Xeon).", "r²SCAN+rVV10 single point (52 atoms, 60 k-points): 36 s on 16 vCPUs (Intel Xeon).", "Together these used 13 vCPU-minutes."]}}